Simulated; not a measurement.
{"formula": "Gd3AlVS7", "space_group": "P6_3", "property": "magnetic ordering temperature, exchange couplings and magnons", "method": {"name": "r²SCAN linear response, with a classical Monte Carlo", "program": "The DFT code and UppASD 6.0.2"}, "notes": ["These values belong to the calculated collinear order, which may well not be the real one, and another order would have others.", "The spins are turned slightly, with all the electrons free to relax, and the energy is mapped on E = −Σ J e·e over pairs of unit vectors, so a positive J favours parallel spins.", "The model leaves out anisotropy, which can hold a collinear order against a small gain.", "The Curie–Weiss temperature is much rougher than an ordering temperature, and can have the wrong sign where couplings compete.", "A coupling's neighbours are the number of such pairs that an atom of its first site has, on average.", "The remaining notes are on the crystal's structure and ground state.", "r²SCAN can choose the wrong magnetic order, or give one to a crystal that really has none."], "caution": "Some of these results are doubtful; see the notes after them.", "structure": {"cell": {"a": 9.707, "c": 6.17}, "sites": [["Gd", "6c", 0.1535, 0.3782, 0], ["Al", "2b", "1/3", "2/3", 0.4246], ["V", "2a", 0, 0, 0.3363], ["S", "2b", "1/3", "2/3", 0.786], ["S", "6c", 0.1006, 0.2347, 0.5891], ["S", "6c", 0.0925, 0.5707, 0.273]], "relaxed_in": "r²SCAN", "starting_structure": "a calculated one from the Materials Project"}, "values": {"neel_temperature_K": null, "mean_field_temperature_K": null, "curie_weiss_temperature_K": -34, "model_keeps_the_order": false, "magnon_bandwidth_meV": null, "mean_spins_with_what_they_induce_μB": {"Gd": 7.0, "V": 2.75}, "chief_couplings": [{"pair": "V–V", "distance_Å": 3.09, "neighbours": 2, "spins": "opposed", "J_meV": -41.7}, {"pair": "V–V", "distance_Å": 6.17, "neighbours": 2, "spins": "parallel", "J_meV": 5.4}, {"pair": "Gd–V", "distance_Å": 3.35, "neighbours": 1, "spins": "67% opposed", "J_meV": -2.8}, {"pair": "Gd–V", "distance_Å": 3.81, "neighbours": 0.667, "spins": "parallel", "J_meV": 0.17}, {"pair": "Gd–V", "distance_Å": 3.81, "neighbours": 0.333, "spins": "opposed", "J_meV": -0.05}, {"pair": "Gd–V", "distance_Å": 5.2, "neighbours": 1, "spins": "33% opposed", "J_meV": -2.5}, {"pair": "Gd–Gd", "distance_Å": 4.24, "neighbours": 2, "spins": "67% opposed", "J_meV": -0.21}, {"pair": "Gd–Gd", "distance_Å": 5.54, "neighbours": 2, "spins": "67% opposed", "J_meV": -0.5}]}, "ground_state": {"method": "r²SCAN", "program": "dft", "energy_above_hull_meV_per_atom": 0, "magnetic_order": "antiferromagnetic", "kind_of_order_is_decided_in_this_method": false}, "notes_on_the_results": {"notes": ["In this calculation it is an insulator.", "All of one atom's couplings add up to: Gd +0.86, V +96.7 meV. In such a sum each counts as positive where it favours this order. The model fades them out between 7 and 14 Å, and each sum is of the faded ones, though the chief couplings are given whole. In the model, parallel spins lie 26 meV per spin above this order, with the structure held.", "Cooled in UppASD, the model ends in a spiral or canted state, 0.17 meV per spin below this order. That gain is 1.4% of the cooled state's energy. In that state the Gd–V pairs at 3.35 Å that are opposed in this order have a mean cosine of −0.06, and the Gd–V pairs at 5.20 Å that are parallel in this order have a mean cosine of +0.06.", "In a classical Monte Carlo (UppASD) it is disordered even at a twenty-fifth of the 370 K of mean field, so no ordering temperature or magnons are given. Its couplings of over a twentieth of the strongest join the spins only into chains.", "The response is on a k-mesh of 45 points, with a smearing of 0.05 eV.", "With the same couplings, quantum spins that all had one S would have mean-field and Curie–Weiss temperatures (S + 1)/S times as large as these classical ones. But the model's moments differ in size, and if the real spins do too, no such factor holds.", "The remaining notes are on the crystal's structure and ground state.", "The magnetic order is undecided, since the lowest states are too close to rank with confidence.", "Without a U, the gap in r²SCAN of a compound with moments on an open d shell can be several times too narrow."]}, "run_times": {"this_property": ["r²SCAN single point (24 atoms, 36 k-points, spin-polarised, light settings): 28 s on 16 vCPUs (AMD EPYC).", "r²SCAN single point with exchange couplings (24 atoms, 45 k-points, spin-polarised): 17 min on 16 vCPUs (Intel Xeon).", "UppASD, classical Heisenberg Monte Carlo temperature scan with the model's ground state (8 spins and 740 couplings per cell, supercells of some thousands of spins): 2.8 min on 2 vCPUs (AMD EPYC).", "Together these used 4.7 vCPU-hours."]}}